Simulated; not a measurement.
{"material": "Im-3m Ta(100) on Pm-3m FeNi₃(100)", "family": "joints between two conductors", "design": {"substrate": "FeNi3", "film": "Ta", "fit": 1}, "method": "One abrupt interface between two stoichiometric slabs in vacuum, at 0 K, with the film strained to the substrate. Indices are on the axes of each space group's standard setting. Each crystal was relaxed beforehand in r²SCAN+rVV10 in VASP. The learned potential PET-MAD ranked its faces and endings, and with D3 chose the arrangement, and but for magnetic metals and some other magnets set the film's thinning and inner displacements and each slab's far face, which DFT holds as they are. r²SCAN+rVV10 in our DFT code (PAW, 480 eV, dipole correction) relaxed up to 6 Å on each side of the interface, and the same atoms of each slab alone, for up to three pairs of endings. The values are those of the pair with the highest work of separation less the cost of its two cuts, which is the potential's less what the bare slabs gain in DFT.", "check_against_measurements": {"summary": "The works were compared with published values for 30 pairs. The 6 pairs of solid elements, whose values rest on estimated surface energies, were 0.27 J/m² off (root mean square), but the 24 of a metal on a carbide, nitride or boride, mostly measured as liquid drops and then raised by 28% (the median by which the solid metals' calculated surface energies exceed their liquids' measured surface tensions), were 1.3 J/m² too high on average, and their differences hardly beat predicting none (1.15 against 1.26 J/m²). The work functions of 41 faces, nearly all of elements, were 0.31 eV off, and 0.11 eV too low on average. Works between other compounds, and the distance, are unchecked. About a fifth of the library was added after this comparison: most of its magnets, ordered alloys and semimetals, every crystal of over 24 atoms, and those with Pr, Nd or a noble gas.", "properties": {"work of separation": {"bar": "missed, with an error in a change of 1.18 J/m², against a bar of 0.45 and 1.44 for predicting no change", "least_change_taken_as_resolved": "1.45 J/m²"}, "contact potential": {"bar": "missed, with an error in a change of 0.41 eV, against a bar of 0.30 and 0.82 for predicting no change", "least_change_taken_as_resolved": "0.45 eV"}}}, "warnings": ["Nothing tests how far the two crystals would react in time, or whether this interface could be grown. Other faces, endings or oxygen contents can give very different values."], "substrate": {"formula": "FeNi3", "space_group": "Pm-3m", "lattice_lengths_A": [3.505, 3.505, 3.505], "face": "(100)", "cells_in_the_ending": 1, "outer_planes_before_relaxing": "Ni₂, FeNi at 1.8 Å", "on_the_relaxed_bare_face": "each element's outermost atom lies at a depth of 0.0 Å for Ni and 1.6 Å for Fe", "bare_work_function_eV": 4.78}, "film": {"formula": "Ta", "space_group": "Im-3m", "lattice_lengths_A": [3.294, 3.294, 3.294], "face": "(100)", "cells_in_the_ending": 1, "outer_planes_before_relaxing": "Ta, Ta at 1.6 Å", "note": "The lattice lengths are the unstrained crystal's, and the bare levels the strained film's.", "bare_work_function_eV": 4.45}, "fit": "5 cells of Ta(100) on 4 of FeNi₃(100), with [012] along [010], in 49.1 Å² and 99 atoms; the film is strained by −4.8% and −4.8% in the plane and +6.1% along its normal", "values": {"work_of_separation_J_per_m2": 4.9, "shortest_distance_across_A": 2.37, "contact_potential_eV": -0.33}, "standard_errors": {}, "definitions": {"work_of_separation_J_per_m2": "The energy to part the interface into two relaxed slabs, with the film still strained.", "shortest_distance_across_A": "The shortest distance between an atom of the substrate and one of the film.", "contact_potential_eV": "The film's work function less the substrate's, on the bare faces that join."}, "search": ["the learned potential PET-MAD, with D3's dispersion, relaxed 32 placings of 2 pairs of endings, and has a work of separation of 5.08 J/m² for this one", "FeNi₃ ends, before relaxing and in one cell of its face, in Ni₂, FeNi at 1.8 Å", "the potential has no spin, and was given Cr in place of Fe", "in the search, ferromagnetic FeNi₃ kept its bulk's structure throughout"], "other_endings": ["in the same DFT with FeNi₃ ending in FeNi, Ni₂ at 1.8 Å, which ranks 0.44 J/m² behind: contact potential −0.39 eV and work of separation 4.50 J/m², with a bare work function of 4.84 eV for FeNi₃ and Ta–Ni nearest across (its joined cell's furthest atom, of Ta, moved 0.30 Å)"], "bonding": "shortest distance across 2.37 Å (Ta–Ni, the film's atom first); contacts within 1.17 times their covalent radii and 0.7 Å of both atoms' shortest: Ta–Ni 30.5 per nm² at 2.37–3.05 Å", "structure": {"cell_A": [[7.009, 0.0, 0.0], [0.0, 7.009, 0.0], [0.0, 0.0, 38.4]], "symbols": "Fe Ni Ni Ni Fe Ni Ni Ni Fe Ni Ni Ni Fe Ni Ni Ni Fe Ni Ni Ni Fe Ni Ni Ni Fe Ni Ni Ni Fe Ni Ni Ni Fe Ni Ni Ni Fe Ni Ni Ni Fe Ni Ni Ni Fe Ni Ni Ni Fe Ni Ni Ni Fe Ni Ni Ni Fe Ni Ni Ni Fe Ni Ni Ni Ta Ta Ta Ta Ta Ta Ta Ta Ta Ta Ta Ta Ta Ta Ta Ta Ta Ta Ta Ta Ta Ta Ta Ta Ta Ta Ta Ta Ta Ta Ta Ta Ta Ta Ta", "substrate_atoms": 64, "positions_from_the_learned_potential_A": [[0.0, 0.0, 6.8], [1.75, 1.75, 6.8], [0.0, 1.75, 8.55], [1.75, 0.0, 8.55], [0.0, 0.0, 10.31], [1.75, 1.75, 10.31], [0.0, 1.75, 12.06], [1.75, 0.0, 12.06], [0.0, 0.0, 13.81], [1.75, 1.75, 13.81], [0.0, 1.75, 15.56], [1.75, 0.0, 15.56], [0.0, 0.0, 17.32], [1.75, 1.75, 17.32], [0.0, 1.75, 19.07], [1.75, 0.0, 19.07], [0.0, 3.5, 6.8], [1.75, 5.26, 6.8], [0.0, 5.26, 8.55], [1.75, 3.5, 8.55], [0.0, 3.5, 10.31], [1.75, 5.26, 10.31], [0.0, 5.26, 12.06], [1.75, 3.5, 12.06], [0.0, 3.5, 13.81], [1.75, 5.26, 13.81], [0.0, 5.26, 15.56], [1.75, 3.5, 15.56], [0.0, 3.5, 17.32], [1.75, 5.26, 17.32], [0.0, 5.26, 19.07], [1.75, 3.5, 19.07], [3.5, 0.0, 6.8], [5.26, 1.75, 6.8], [3.5, 1.75, 8.55], [5.26, 0.0, 8.55], [3.5, 0.0, 10.31], [5.26, 1.75, 10.31], [3.5, 1.75, 12.06], [5.26, 0.0, 12.06], [3.5, 0.0, 13.81], [5.26, 1.75, 13.81], [3.5, 1.75, 15.56], [5.26, 0.0, 15.56], [3.5, 0.0, 17.32], [5.26, 1.75, 17.32], [3.5, 1.75, 19.07], [5.26, 0.0, 19.07], [3.5, 3.5, 6.8], [5.26, 5.26, 6.8], [3.5, 5.26, 8.55], [5.26, 3.5, 8.55], [3.5, 3.5, 10.31], [5.26, 5.26, 10.31], [3.5, 5.26, 12.06], [5.26, 3.5, 12.06], [3.5, 3.5, 13.81], [5.26, 5.26, 13.81], [3.5, 5.26, 15.56], [5.26, 3.5, 15.56], [3.5, 3.5, 17.32], [5.26, 5.26, 17.32], [3.5, 5.26, 19.07], [5.26, 3.5, 19.07], [0.72, 5.63, 31.6], [0.02, 3.53, 29.98], [0.72, 5.63, 28.22], [0.03, 3.53, 26.46], [0.77, 5.61, 24.74], [0.02, 3.52, 22.97], [0.99, 5.5, 21.14], [2.12, 2.83, 31.6], [1.43, 0.72, 29.98], [2.13, 2.83, 28.22], [1.43, 0.72, 26.46], [2.11, 2.79, 24.73], [1.36, 0.66, 22.98], [1.99, 2.56, 21.15], [4.93, 4.23, 31.6], [4.23, 2.13, 29.98], [4.93, 4.23, 28.22], [4.23, 2.12, 26.46], [4.95, 4.27, 24.74], [4.16, 2.19, 22.98], [5.07, 4.51, 21.13], [6.33, 1.43, 31.6], [5.63, 6.33, 29.98], [6.33, 1.42, 28.22], [5.63, 6.33, 26.46], [6.29, 1.44, 24.74], [5.69, 6.39, 22.99], [6.05, 1.55, 21.15], [3.53, 0.02, 31.6], [2.83, 4.93, 29.98], [3.53, 0.02, 28.22], [2.83, 4.93, 26.46], [3.53, 0.02, 24.72], [2.89, 4.86, 22.97], [3.52, 0.02, 21.16]], "relaxed_positions_A": [[0.0, 0.0, 6.8], [1.75, 1.75, 6.8], [0.0, 1.75, 8.55], [1.75, 0.0, 8.55], [0.0, 0.0, 10.31], [1.75, 1.75, 10.31], [0.0, 1.75, 12.06], [1.75, 0.0, 12.06], [0.0, 0.0, 13.81], [1.75, 1.75, 13.81], [0.01, 1.74, 15.56], [1.77, 0.01, 15.56], [0.0, -0.0, 17.32], [1.83, 1.72, 17.31], [0.04, 1.8, 18.9], [1.69, 0.12, 19.28], [0.0, 3.5, 6.8], [1.75, 5.26, 6.8], [0.0, 5.26, 8.55], [1.75, 3.5, 8.55], [0.0, 3.5, 10.31], [1.75, 5.26, 10.31], [0.0, 5.26, 12.06], [1.75, 3.5, 12.06], [0.0, 3.5, 13.81], [1.75, 5.26, 13.81], [-0.01, 5.27, 15.56], [1.77, 3.51, 15.56], [-0.0, 3.51, 17.22], [1.78, 5.34, 17.32], [-0.04, 5.21, 18.91], [1.7, 3.54, 18.9], [3.5, 0.0, 6.8], [5.26, 1.75, 6.8], [3.5, 1.75, 8.55], [5.26, 0.0, 8.55], [3.5, 0.0, 10.31], [5.26, 1.75, 10.31], [3.5, 1.75, 12.06], [5.26, 0.0, 12.06], [3.5, 0.0, 13.81], [5.26, 1.75, 13.81], [3.51, 1.74, 15.56], [5.24, -0.01, 15.56], [3.51, -0.0, 17.51], [5.23, 1.67, 17.31], [3.61, 1.82, 19.27], [5.33, -0.11, 19.28], [3.5, 3.5, 6.8], [5.26, 5.26, 6.8], [3.5, 5.26, 8.55], [5.26, 3.5, 8.55], [3.5, 3.5, 10.31], [5.26, 5.26, 10.31], [3.5, 5.26, 12.06], [5.26, 3.5, 12.06], [3.5, 3.5, 13.81], [5.26, 5.26, 13.81], [3.5, 5.27, 15.56], [5.24, 3.5, 15.56], [3.51, 3.51, 17.32], [5.18, 5.29, 17.31], [3.39, 5.19, 19.3], [5.31, 3.46, 18.91], [0.72, 5.63, 31.56], [0.02, 3.52, 29.94], [0.72, 5.63, 28.19], [0.02, 3.52, 26.43], [0.75, 5.62, 24.65], [0.02, 3.52, 22.93], [0.86, 5.51, 21.08], [2.12, 2.83, 31.56], [1.42, 0.72, 29.94], [2.12, 2.82, 28.19], [1.42, 0.72, 26.43], [2.12, 2.8, 24.65], [1.38, 0.67, 22.89], [2.01, 2.68, 21.08], [4.92, 4.23, 31.56], [4.22, 2.12, 29.94], [4.92, 4.22, 28.19], [4.23, 2.12, 26.43], [4.93, 4.25, 24.65], [4.18, 2.16, 22.88], [5.05, 4.37, 21.08], [6.33, 1.42, 31.56], [5.63, 6.33, 29.94], [6.33, 1.42, 28.19], [5.63, 6.33, 26.43], [6.3, 1.42, 24.65], [5.66, 6.38, 22.88], [6.18, 1.54, 21.08], [3.52, 0.02, 31.56], [2.82, 4.93, 29.94], [3.52, 0.02, 28.19], [2.82, 4.93, 26.43], [3.52, 0.02, 24.64], [2.88, 4.89, 22.88], [3.52, 0.02, 21.1]], "largest_force_eV_per_A": 0.047}, "run_times": ["structure search with the learned potential PET-MAD and D3 (99 atoms): 140 s on 16 vCPUs (AMD EPYC).", "r²SCAN+rVV10 relaxation of a slab in our DFT code, 5 runs (35 to 99 atoms): 25 to 1,719 s each on 16 vCPUs (AMD EPYC, Intel Xeon).", "r²SCAN+rVV10 single point of a slab in our DFT code, 2 runs (99 atoms): 610 to 701 s each on 60 vCPUs (AMD EPYC, Intel Xeon).", "r²SCAN+rVV10 single point of a slab in our DFT code, 3 runs (35 to 64 atoms): 33 to 175 s each on 16 vCPUs (AMD EPYC, Intel Xeon)."]}